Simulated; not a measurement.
{"formula": "BaPdPtAl2", "space_group": "P4/nmm", "property": "electric field gradients and quadrupole couplings", "method": {"name": "r²SCAN", "program": "our DFT code", "known_error": "These runs use's own PAW data, which differ from the ground state's."}, "notes": ["The gradients are for atoms at rest. Vzz is the tensor's principal value of largest size. A coupling is the size of eQVzz/h, for the isotope's tabulated quadrupole moment Q (Stone, IAEA, INDC(NDS)-0833, 2021). A site's number counts its element's sites in the structure's order.", "Spin–orbit coupling is left out, which can move the gradients at and beside Pt. In our tests it moved some heavy elements' by next to nothing, and Bi's in Bi₂Se₃ by over half.", "At Ba, Pd, Al1 and Al2, a coarser mesh of k-points may change the gradient by up to a quarter, or by 0.04 × 10²¹ V/m² where it is small.", "We haven't compared a gradient at Pt with measurement, so the known error doesn't cover it."], "values": {"sites": {"Ba": {"Vzz_1e21_V_per_m2": 0.26, "asymmetry": 0.0, "isotope": "137Ba", "quadrupole_coupling_size_MHz": 1.51, "highest_NQR_line_MHz": 0.755}, "Pd": {"Vzz_1e21_V_per_m2": 11.2, "asymmetry": 0.0, "isotope": "105Pd", "quadrupole_coupling_size_MHz": 179, "highest_NQR_line_MHz": 53.8}, "Pt": {"Vzz_1e21_V_per_m2": -11.6, "asymmetry": 0.0, "Vzz_axis": "along c (towards a neighbouring Al)"}, "Al1": {"Vzz_1e21_V_per_m2": 0.41, "asymmetry": 0.0, "isotope": "27Al", "quadrupole_coupling_size_MHz": 1.47, "highest_NQR_line_MHz": 0.44}, "Al2": {"Vzz_1e21_V_per_m2": -0.95, "asymmetry": 0.0, "isotope": "27Al", "quadrupole_coupling_size_MHz": 3.38, "highest_NQR_line_MHz": 1.01}}}, "structure": {"origin_choice": 2, "cell": {"a": 4.519, "c": 10.334}, "sites": [["Ba", "2c", 0.25, 0.25, 0.2441], ["Pd", "2a", 0.75, 0.25, 0], ["Pt", "2c", 0.25, 0.25, 0.6245], ["Al", "2b", 0.75, 0.25, 0.5], ["Al", "2c", 0.25, 0.25, 0.8854]], "relaxed_in": "r²SCAN", "starting_structure": "a calculated one from the Open Quantum Materials Database"}, "ground_state": {"method": "r²SCAN", "program": "our DFT code", "energy_above_hull_meV_per_atom": 71, "magnetic_order": "none"}, "notes_on_the_results": {"notes": ["By Löwdin's projections in our DFT code, Pt's d orbitals hold 9.08 electrons, and dxy + dx²−y² − (dxz + dyz)/2 − dz² is 0.00, with z along the axis of Vzz. These counts move charge from anions to cations, so they compare only between sites with like neighbours, and to about 0.03 electron. A positive imbalance makes Vzz more positive, but uneven p orbitals, which aren't counted, often outweigh it.", "The gradient at Pd and Pt is what is left of large parts that cancel. In our repeats of gradients over 0.3 × 10²¹ V/m² that passed our other checks, our DFT code's and VASP's sizes differed by over a quarter at 3 of 36 sites of Pd."]}, "run_times": {"this_property": ["Our DFT code, r²SCAN single point with electric field gradients (10 atoms, 1,960 k-points): 2.3 min on 4 vCPUs (Intel Xeon).", "Our DFT code, r²SCAN single point with electric field gradients on a coarser k-mesh as a check (10 atoms, 864 k-points): 68 s on 4 vCPUs (Intel Xeon).", "Our DFT code, r²SCAN single point (10 atoms, 432 k-points): 28 s on 4 vCPUs (Intel Xeon).", "Together these used 16 vCPU-minutes."]}}